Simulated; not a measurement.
{"formula": "Zr2Ru5Si3", "space_group": "Cmc2_1", "property": "orbital make-up of the electronic states", "method": {"name": "r²SCAN, with Löwdin's projections of the states", "program": "our DFT code", "known_error": "In our tests on 61 crystals, our DFT code and VASP agreed within 0.05 eV on a centre and 1 point on a share nine times in ten, but another choice of orbitals often changes a share by 10 to 60% of itself, and typically moves a centre by 0.1 eV, or by 0.3 for an early metal's d and 0.7 for a metal's p."}, "notes": ["Our DFT code projects the states on free atoms' orbitals, made orthogonal by Löwdin's method, and our own script averages over energy, so counts and shares are approximate.", "A shell's centre is the mean energy of the middle 80% of its filled states, over all its element's atoms, and its marks are the means around their 10% and 90% points. Its count includes its share of the bonds, so a formally empty shell has one too.", "Energies are from the Fermi level, and states are counted down to −12 eV, or −17 for Zr 4d and Si 3p. A shell may have gaps between its marks, so its centre is a mean and needn't be a level. Weight in a distant band can pull a mark far out, and the centre too.", "Densities of states are of both spins, and are converged to about 5%, except beside narrow peaks and in dips. Those at the Fermi level are averaged over about 0.1 eV, so beside a steep edge they take in its tail.", "The rest of the states lies in shells that aren't named, such as most elements' outer s, or in no orbital, as between the atoms. Most metals' empty p shells aren't projected on, so their neighbours' counts and shares take in part of that weight."], "values": {"filled_shells": {"Zr 4d": {"electrons_per_atom": 3.0, "centre_eV": -2.55, "lower_mark_eV": -6.2, "upper_mark_eV": -0.5}, "Ru 4d": {"electrons_per_atom": 7.4, "centre_eV": -2.59, "lower_mark_eV": -5.0, "upper_mark_eV": -0.7}, "Si 3p": {"electrons_per_atom": 2.7, "centre_eV": -3.95, "lower_mark_eV": -5.7, "upper_mark_eV": -1.2}}, "states_at_the_fermi_level_per_eV_per_atom": 0.62, "mean_states_per_eV_per_atom_in_ranges_from_the_fermi_level": {"−1.5 to 0 eV": 0.97, "−0.3 to 0 eV": 0.66, "0 to 0.3 eV": 0.49, "0 to 1.5 eV": 0.46}, "shares_at_the_fermi_level_percent": {"Ru 4d": 61, "Zr 4d": 20, "Si 3p": 11, "the rest": 8}, "states_at_the_fermi_level_per_eV_per_atom_of_its_element": {"Zr 4d": 0.62, "Ru 4d": 0.76, "Si 3p": 0.23}}, "structure": {"cell": {"a": 4.058, "b": 23.655, "c": 6.177}, "sites": [["Zr", "4a", 0, 0.0154, 0], ["Zr", "4a", 0, 0.3267, 0.0095], ["Ru", "4a", 0, 0.0995, 0.3463], ["Ru", "4a", 0, 0.2053, 0.2284], ["Ru", "4a", 0, 0.2082, 0.8048], ["Ru", "4a", 0, 0.3722, 0.509], ["Ru", "4a", 0, 0.4451, 0.1539], ["Si", "4a", 0, 0.1094, 0.7449], ["Si", "4a", 0, 0.273, 0.5138], ["Si", "4a", 0, 0.4516, 0.7736]], "relaxed_in": "r²SCAN", "starting_structure": "a calculated one from the Alexandria database"}, "ground_state": {"method": "r²SCAN", "program": "our DFT code", "energy_above_hull_meV_per_atom": 50, "magnetic_order": "none"}, "notes_on_the_results": {"notes": ["Within 1.5 eV of the Fermi level the density of states, per eV and atom and averaged over about 0.1 eV, is highest (1.30) at −1.40 eV. Within 1.5 eV of the Fermi level it is lowest (0.19) at +0.65 eV."]}, "run_times": {"this_property": ["Our DFT code, r²SCAN single point with density of states (20 atoms, 486 k-points, 3,179-point k-mesh for the density of states): 6.5 min on 16 vCPUs (Intel Xeon)."]}}